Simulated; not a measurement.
{"formula": "Ba3YIrO6", "space_group": "R-3c", "property": "quasiparticle band gap", "method": {"name": "G₀W₀ from r²SCAN, without phonons or spin–orbit coupling, but for the values that name the coupling", "program": "dft", "known_error": "In our tests on nine compounds of Fe, Co, Ni, Ru or Pt without moments, whose gaps are under 3 eV, G₀W₀ from r²SCAN missed the measured gap by 0.25 eV on average, and was usually too wide."}, "notes": ["For the gap with spin–orbit coupling, each band edge is moved as the coupling moves it in r²SCAN.", "Excitons absorb light below this gap: by some tens of meV in a covalent semiconductor, by up to several tenths of an eV in an oxide, and by 1 to 4 eV where molecular ions or separate groups, such as NO₂⁻ or VO₄³⁻, hold them.", "The DFT code gives the quasiparticle levels, and our own scripts extrapolate them in plane waves and k-points and interpolate them onto a denser mesh of k-points.", "Coordinates of k are in the reciprocal axes of the conventional cell."], "caution": "Some of these results are doubtful; see the notes after them.", "structure": {"cell": {"a": 10.286, "c": 11.64}, "sites": [["Ba", "18e", 0.3675, 0, 0.25], ["Y", "6a", 0, 0, 0.25], ["Ir", "6b", 0, 0, 0], ["O", "36f", 0.0184, 0.1684, 0.3857]], "relaxed_in": "r²SCAN", "starting_structure": "a guess, made by putting other elements into another crystal's structure, and relaxing or resizing it with learned potentials"}, "values": {"band_gap_eV": 3.62, "gap_type": "direct, or nearly so", "valence_top_at": "Γ", "conduction_bottom_at": "Γ", "least_direct_gap_eV": 3.62, "numerical_error_eV": 0.1, "quasiparticle_weight_at_valence_top": 0.76, "quasiparticle_weight_at_conduction_bottom": 0.82, "gap_between_the_same_states_in_r²SCAN_eV": 2.43, "gap_between_the_same_states_with_bare_exchange_eV": 11.0, "band_gap_with_spin_orbit_eV": 3.4, "gap_type_with_spin_orbit": "indirect, but nearly direct", "valence_top_with_spin_orbit_at": "zone-boundary point k = (0, 1, 0.5)", "least_direct_gap_with_spin_orbit_eV": 3.45}, "ground_state": {"method": "r²SCAN", "program": "dft", "energy_above_hull_meV_per_atom": 0, "band_gap_eV": 2.42, "band_gap_with_spin_orbit_eV": 2.19, "magnetic_order": "none"}, "notes_on_the_results": {"notes": ["Those differ slightly, which adds to the error of any difference between the runs, and can by itself fail a check.", "Other k-points, in another valley or along a flat band, lie so near an edge in energy that whether the gap is direct is too close to tell. Taken at face value, the valence band is 0.01 eV lower at the zone-boundary point k = (0.5, 0.5, 0) than at Γ, and the conduction band is 0.03 eV higher at a point near k = (0.27, 0.13, 0.05) than at Γ.", "On 16 k-points, with the screening and the empty bands cut off at 100 eV, G₀W₀'s gap is an unconverged 3.07 eV. Extrapolating the mesh, from 8 and 16 points, changes that by 0.00 eV. Extrapolating the basis, by runs with harder PAW files and cutoffs of up to 260 eV on a coarser mesh, and by a remainder that is fitted to higher cutoffs in small cells, changes it by +0.54 eV. The numerical error is about ±0.10 eV, mostly from the basis."]}, "run_times": {"this_property": ["G₀W₀@r²SCAN quasiparticle energies with their ground state, 2 runs (22 atoms, 901 bands, 100 eV screening cutoff): 28 s (4 k-points) and 64 s (2×2×2 k-mesh) on 4 vCPUs (Intel Xeon).", "G₀W₀@r²SCAN quasiparticle energies with their ground state (22 atoms, 16 k-points, 901 bands, 100 eV screening cutoff): 33 s on 16 vCPUs (Intel Xeon).", "G₀W₀@r²SCAN quasiparticle energies with their ground state, 2 runs (22 atoms, 4 k-points): 1.8 min (977 bands, 105 eV screening cutoff) and 4.7 min (1,819 bands, 165 eV screening cutoff) on 16 vCPUs (Intel Xeon).", "G₀W₀@r²SCAN quasiparticle energies with their ground state (22 atoms, 4 k-points, 3,492 bands, 260 eV screening cutoff): 11 min on 60 vCPUs (Intel Xeon).", "r²SCAN single point with band energies, 2 runs (22 atoms, 32 k-points): 18 s (bands at 2 k-points) and 23 s (bands at 3 k-points) on 4 vCPUs (Intel Xeon).", "r²SCAN+SOC single point with band energies (22 atoms, 32 k-points, with a search for the band edges over many further k-points): 28 s on 16 vCPUs (Intel Xeon).", "Together these used 13 vCPU-hours."]}}